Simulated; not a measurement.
{"formula": "ScAl2", "space_group": "Fd-3m", "property": "pair of antisites", "of": {"defect": "Al and Sc on each other's sites", "charge": 0}, "method": {"name": "r²SCAN supercell, relaxed in a fixed cell", "program": "dft", "known_error": "It wasn't checked against measurement; in our tests larger cells changed it by up to 0.52 eV, and may change it by more where the two atoms aren't neighbours or leave their sites."}, "notes": ["Two nearby atoms of unlike elements, from among Al and Sc, were exchanged in a supercell of 48 atoms that repeats every 10.7 Å, and all atoms were relaxed in the fixed cell."], "caution": "The crystal's structure or ground state is in some doubt; see the notes after the results.", "values": {"energy_to_exchange_two_nearby_atoms_eV": 2.96}, "structure": {"origin_choice": 2, "cell": {"a": 7.556}, "sites": [["Sc", "8a", 0.125, 0.125, 0.125], ["Al", "16d", 0.5, 0.5, 0.5]], "relaxed_in": "r²SCAN", "starting_structure": "a calculated one from the Materials Project"}, "ground_state": {"method": "r²SCAN", "program": "dft", "energy_above_hull_meV_per_atom": 0, "magnetic_order": "none"}, "notes_on_the_results": {"notes": ["The pair is Al–Sc (3.13 Å), whose exchange takes 2.96 eV.", "The mean distance to the atoms that were nearest to each site goes from 2.67 to 2.73 Å with Sc on Al's site (6 Al) and from 3.17 to 3.19 Å with Al on Sc's site (5 Sc and 11 Al, which end at 2.92 to 3.47 Å). Those atoms are each site's nearest before the swap, and needn't be so afterwards.", "A learned potential (PET-OMat) gave DFT its first guess, and found no other low minimum by pushing the atoms around this pair, leaving aside any in which it goes back.", "The remaining notes are on the crystal's structure and ground state.", "Learned potentials relaxed some other structures of this formula and put them higher, and DFT didn't calculate them, so one may still be lower."]}, "run_times": {"this_property": ["The learned potential PET-OMat, relaxations of a supercell with an antisite pair (48 atoms, 1 defect position): 20 s on 16 vCPUs (Intel Xeon).", "r²SCAN relaxation in a fixed cell, 2 runs (48 atoms, 16 k-points, 4 steps): 21 to 32 s each on 16 vCPUs (AMD EPYC).", "r²SCAN single point, 3 runs (48 atoms): from 45 s (16 k-points, spin-polarised) to 1.7 min (6×6×6 k-mesh) on 16 vCPUs (AMD EPYC), summing to 3.3 min.", "r²SCAN single point, 2 runs (6 atoms): 5 s (128 k-points) and 7 s (12×12×12 k-mesh) on 4 vCPUs (AMD EPYC).", "Together these used 73 vCPU-minutes.", "Its runs, timed or not, include those on the perfect crystal."]}}